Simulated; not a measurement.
{"formula": "Zn3SnS2F6", "space_group": "P-3m1", "property": "Mössbauer parameters", "of": {"nucleus": "119Sn"}, "method": {"name": "r²SCAN", "program": "dft", "known_error": "In our tests its isomer shifts missed 27 measured ones by 0.12 mm/s on average, and its splittings were typically a quarter off, and too large for tin(II)."}, "notes": ["The parameters are for atoms at rest. Velocities are for the γ ray of 23.87 keV. The splitting has the sign of eQVzz, for the excited level's tabulated quadrupole moment Q of −132 mb (Stone, IAEA, INDC(NDS)-0833, 2021).", "The isomer shift is against CaSnO₃ or SnO₂, from the density at the nucleus by a straight line that is fitted to the measured shifts of 27 sites. How well it ranks similar crystals hasn't been tested.", "Spin–orbit coupling is left out, which can move the gradients at and beside Sn. In our tests it moved some heavy elements' by next to nothing, and Bi's in Bi₂Se₃ by over half.", "The remaining notes are on the crystal's structure and ground state.", "The gap of a halide in r²SCAN is typically 25 to 35% too narrow, by our tests."], "values": {"sites": {"Sn": {"isomer_shift_mm_per_s": -0.22, "quadrupole_splitting_mm_per_s": 0.05, "Vzz_1e21_V_per_m2": -0.56, "asymmetry": 0, "Vzz_axis": "along c"}}}, "structure": {"cell": {"a": 6.618, "c": 4.778}, "sites": [["Zn", "3e", 0.5, 0, 0], ["Sn", "1b", 0, 0, 0.5], ["S", "2d", "1/3", "2/3", 0.2345], ["F", "6i", 0.1413, 0.8587, 0.741]], "relaxed_in": "r²SCAN", "starting_structure": "a calculated one from the Alexandria database"}, "ground_state": {"method": "r²SCAN", "program": "dft", "energy_above_hull_meV_per_atom": 75, "magnetic_order": "none"}, "notes_on_the_results": {"notes": ["By Löwdin's projections, Sn's valence shell holds 0.73 s and 1.22 p electrons, of which the p orbital along the axis of Vzz holds 0.41 electrons, and the two across it 0.41 each on average. These counts move charge from anions to cations, so they compare only between sites with like neighbours, and to about 0.03 electron. In our tests an imbalance of under 0.2 electron followed the gradient poorly. In a few test crystals an s electron was worth about +3.6 mm/s of shift, and a p electron −0.4."]}, "run_times": {"this_property": ["r²SCAN single point with electric field gradients (12 atoms, 243 k-points): 11 s on 4 vCPUs (AMD EPYC).", "r²SCAN single point (12 atoms, 243 k-points): 14 s on 4 vCPUs (AMD EPYC).", "Together these used 1.7 vCPU-minutes."]}}